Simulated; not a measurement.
{"formula": "AgMgF3", "space_group": "Pm-3m", "property": "Bader charges", "method": {"name": "r²SCAN, with Bader's analysis of the density", "program": "our DFT code", "known_error": "In our tests on over 100 crystals, our DFT code's and VASP's mean charges of an element differed by 0.01 e in the median, and by about 0.3 e at most, in perchlorates, where our DFT code's match a calculation with all the electrons."}, "notes": ["A Bader charge is not an oxidation state: in a salt it's usually smaller, and in an alloy it also counts how the atoms share the space.", "Our own script averages the atoms' charges, and gives any maximum of the density on a bond between two like atoms of a non-metal or metalloid to those atoms.", "The remaining notes are on the crystal's structure and ground state.", "r²SCAN puts Cu's and Ag's filled d levels too high, so such a compound's gap is typically 1 to 2 eV too narrow, and can close."], "structure": {"cell": {"a": 3.911}, "sites": [["Ag", "1a", 0, 0, 0], ["Mg", "1b", 0.5, 0.5, 0.5], ["F", "3c", 0, 0.5, 0.5]], "relaxed_in": "r²SCAN", "starting_structure": "a calculated one from the Alexandria database"}, "values": {"mean_charges_e": {"Ag": 0.81, "Mg": 1.79, "F": -0.87}, "mean_basin_volumes_Å3": {"Ag": 18.2, "Mg": 4.2, "F": 12.5}}, "ground_state": {"method": "r²SCAN", "program": "our DFT code", "energy_above_hull_meV_per_atom": 15, "magnetic_order": "none"}, "notes_on_the_results": {"notes": ["The remaining notes are on the crystal's structure and ground state.", "The crystal lies 15 meV per atom above another structure of this formula, one from the Materials Project in space group R-3c."]}, "run_times": {"this_property": ["Our DFT code, r²SCAN single point with Bader charges (5 atoms, 686 k-points): 3 s on 4 vCPUs (AMD EPYC)."]}}